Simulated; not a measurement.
{"formula": "KPrSiS4", "space_group": "P2_1", "property": "large polarons", "method": {"name": "r²SCAN+rVV10, by Fröhlich's model and Feynman's solution of it, from the band masses, the Born charges and the vibrations at Γ, with the response to a field in r²SCAN", "program": "our DFT code", "known_error": "In our tests on six simple semiconductors and halides, the electrons' coupling lay within 20% of the value that follows from measurements in five (listed by Devreese, arXiv:cond-mat/0004497) and was half of it in CuCl (whose measured phonon we took from memory), and holes, edges of d or f bands and compounds of Pb, Bi or Po weren't tested; none of those tests used our PAW files with 4f in the core."}, "notes": ["With 4f held in the core, the band edges are those of the other electrons, and the real crystal may have a 4f level between them.", "Masses are in electron masses, at the polar phonons' energy from each band edge, and α is the Fröhlich coupling. The model leaves out short-range forces, which can trap a carrier whatever its α.", "Here k is in the reciprocal vectors of the cell that is given.", "The remaining notes are on the crystal's structure and ground state.", "Pr is calculated as trivalent, with its 4f electrons held in the core, so their moment and levels are left out. Its PAW file is pslibrary's, regenerated with an added f projector that was set by agreement with VASP.", "The gap in r²SCAN+rVV10 is usually too narrow, but the 4f levels that are left out, above all Pr's and Tb's, can really lie inside a wide gap, and make the real one narrower still."], "values": {"electron_frohlich_coupling": 3.04, "electron_polaron_binding_meV": 87, "electron_polaron_mass_m_e": 2.3, "hole_frohlich_coupling": null, "hole_polaron_binding_meV": null, "hole_polaron_mass_m_e": null, "mean_longitudinal_polar_phonon_meV": 28}, "structure": {"cell": {"a": 6.523, "b": 6.617, "c": 8.574, "beta": 107.72}, "sites": [["K", "2a", 0.2223, 0, 0.4324], ["Pr", "2a", 0.2706, 0.0132, 0.9487], ["Si", "2a", 0.2864, 0.4885, 0.1879], ["S", "2a", 0.0917, 0.4878, 0.3423], ["S", "2a", 0.1018, 0.456, 0.9367], ["S", "2a", 0.4834, 0.7506, 0.2221], ["S", "2a", 0.4847, 0.75, 0.7655]], "relaxed_in": "r²SCAN+rVV10", "starting_structure": "a calculated one from the Open Quantum Materials Database"}, "ground_state": {"method": "r²SCAN+rVV10", "program": "our DFT code", "energy_above_hull_meV_per_atom": 0, "magnetic_order_without_4f_moments": "none"}, "notes_on_the_results": {"notes": ["ε∞ is 4.41 and ε₀ is 9.61, and 1/ε∞ − 1/ε₀, as a mean over directions, is 0.121. The longitudinal polar modes that screen most lie between 12 and 67 meV. One mean stands for them only roughly.", "Electrons, at a point near k = (0.42, 0, −0.08): the conductivity mass is 1.1, and α uses ⟨√m⟩² = 1.2. Summed over the polar modes, α is 3.04, and with a mean phonon of 28 meV the length √(ħ/2mω) is 10.7 Å. The polaron is bound by 87.5 meV, and its mass is 2.3. By direction and band, the masses run from about 0.76 to 2.5 or more, so one mass stands for them only roughly.", "Holes, at Γ: the conductivity mass is 0.71, and α uses ⟨√m⟩² = 1.6. Summed over the polar modes, α is 3.33, and with a mean phonon of 29 meV the length √(ħ/2mω) is 9.1 Å. The polaron is bound by 100 meV, and its mass is 4.6. With the band's anisotropy, the coupling is taken to add to the polaron's mass as α = 5.93 would in a round band. By direction and band, the masses run from about 0.26 to 21 or more, so one mass stands for them only roughly. The polaron's mass is unsure, since at so strong a coupling it rises steeply with any error in α, and the carrier may trap itself. None of these numbers for the holes counts as a value, since in r²SCAN+rVV10 another valley at a point near k = (0.43, 0, −0.55), or a flat stretch of the band, lies within 0.05 eV of their edge, and the model leaves that out."]}, "run_times": {"this_property": ["Our DFT code, r²SCAN+rVV10 finite-difference Γ-point phonons with their ground state (14 atoms, 48 k-points): 24 min on 16 vCPUs (AMD EPYC).", "Our DFT code, r²SCAN DFPT permittivity and Born charges with their ground state (14 atoms, 48 k-points, 128-point k-mesh for the field's response in a reduced basis, 384-point k-mesh for the sum of the electric susceptibility): 1.9 min on 16 vCPUs (AMD EPYC).", "Our DFT code, r²SCAN+rVV10 single point with band energies, 2 runs (14 atoms, 24 k-points): 13 s (bands at 105 k-points) and 21 s (bands at 197 k-points) on 16 vCPUs (AMD EPYC).", "Our DFT code, r²SCAN+rVV10 single point with band energies, 3 runs (14 atoms, 24 k-points): from 11 s (bands at 1 k-point) to 15 s (bands at 20 k-points) on 4 vCPUs (AMD EPYC), summing to 41 s.", "Together these used 7.0 vCPU-hours."]}}